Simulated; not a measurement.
{"step": "Ir(acac)3* + O* → Ir(acac)2* + CH3C(O)2CHC(CH3)O*", "abbreviations": {"acac": "acetylacetonate, C5H7O2"}, "face": "Ir(211)", "about": "Part of a network of reactions for the thermal atomic layer deposition of Ir on itself. The slab was cut from the crystal at rev-vdW-DF2's lattice (a = 3.859 Å), and is 8.5 Å thick, with its lowest 50% of atoms held. It has (111) terraces three atoms wide, between (100) steps. In rev-vdW-DF2's tests of this slab with Cl, CO and an adatom, a finer k-mesh than the energies' moved an energy of adsorption by up to 0.008 eV (0.4%), a wider cell (where the site was the same) by 0.009 eV (0.5%), and more held layers by 0.02 eV (1.2%), where the percentages are of those energies' mean size.", "method": "Plane-wave PAW DFT in our DFT code. rev-vdW-DF2 made the structures and vibrations, from starts that learned potentials proposed, and r²SCAN+rVV10, optB88-vdW and RPBE are single points on those structures. optB88-vdW is close kin to rev-vdW-DF2, so their agreement shows little, and RPBE has no dispersion, so it binds large fragments too weakly. A star marks what is adsorbed. Each fragment is alone in its cell on a clean face, where a film that grows is crowded and rough. Energies are electronic, with no zero-point energy unless they say so. The slab is Ir120, with its lowest 60 atoms held, in a cell of 1.82 nm² by 30 Å, with a dipole correction. Its k-mesh is 2×2 shifted for structures and 2×2 shifted for energies, which are extrapolated from a Gaussian smearing of 0.2 eV. Each energy had a search for lower electronic states. rev-vdW-DF2's also tested for a magnet, and the other methods have spin only where it found one. Wavenumbers are with the slab held still, so by the reduced mass the stretch of a bond to one of its atoms is too low, by up to about half where that atom is much the lighter. Reactants and products are each at their lowest found, and apart, from runs that aren't among those timed here. For a metal complex that any cycle doses, a whole silane, H2, O2, O3 and N2O, that is only among the forms in which it lands from the gas. Atoms count as bonded within 1.22 times the sum of their covalent radii plus 0.1 Å, and hollows of different stacking aren't told apart.", "search": "The learned potential PET-MAD began 64 scans, and refined the lowest. Another learned potential climbed from 32 copies of the lowest tops. DFT tried 4 of the lowest paths, and a lower one may exist. Moves between sites and conformers are taken to be faster than the step. One calculator jumped between all these structures, which is the likely cause of any warning on its trajectory's energy.", "known_errors": ["Against 15 barriers of small molecules on Ru, Rh, Ir and NiAl, derived from measurements (three are those of functionals that match molecular beams, one of them RPBE), the mean absolute error was 0.41 eV (46% of the mean size) in rev-vdW-DF2, 0.50 (55%) in r²SCAN+rVV10, 0.35 (39%) in optB88-vdW and 0.16 (18%) in RPBE. On average rev-vdW-DF2 put the 7 from the gas 0.56 eV (77%) too low, the 5 splittings on the surface 0.29 eV (31%) too low and the 3 recombinations 0.28 eV (22%) too high. In rev-vdW-DF2, 29 differences between them of over 0.2 eV (0.87 on average) were 58% off, and 86% had the right sign. So rev-vdW-DF2 missed our pass mark (0.2 eV and 25%, with differences under 50% off and 85% right in sign). RPBE met it. Trends between faces are barely tested. No measured case had a halogen, a precursor or a large ligand, or was on Mo or a silicide.", "In all 26 whole reactions that were checked against tabulated enthalpies (of metal halides, carbonyls and RuO₄), all four methods put the way from the gaseous precursor to the film too far uphill, by a mean 1.6 to 1.9 eV a molecule (47% to 57% of the mean size). Their spread doesn't show this error, and how it's shared among the steps is unknown.", "A random 162 steps were searched again on PET-MAD alone, about three times as hard and from another seed. In rev-vdW-DF2 its top was over 0.1 eV lower (about 14% of a typical barrier) in 24, and that much higher in 11. Only 10 of the lower ones were converged saddles that lead to the products, and those were at most 0.5 eV lower.", "As a test of the program alone, VASP made r²SCAN+rVV10 single points on the same structures for 1099 steps of smaller fragments without spin. Its barriers differed from our DFT code's by a mean 0.004 eV (0.6% of their mean size), and by at most 0.03."], "outcome": "On the lowest proposed path DFT couldn't converge this step's saddle, so the barrier is only an estimate, which may be too high or too low. The top is no stationary point: DFT relaxed it with its reacting coordinates held where PET-MAD's path was highest, and with springs on any other bond within the adsorbate that was about to part. ", "reaction_energy_eV": {"rev-vdW-DF2": -2.2, "r²SCAN+rVV10": -2.48, "optB88-vdW": -1.84, "RPBE": -1.14, "range": "1.34 eV, 70% of their mean size (0.64 eV without RPBE)", "signs": "agree"}, "in_rev-vdW-DF2": {"apart": {"Ir(acac)3*": "C to 1 Ir (×3); O to 1 Ir", "O*": "O to 2 Ir", "Ir(acac)2*": "Ir to 5 Ir; C to 1 Ir (×4); O to 1 Ir (×2)", "CH3C(O)2CHC(CH3)O*": "C to 1 Ir (×2); O to 1 Ir (×3)"}, "at_the_top": {"bonds_to_the_slab_Å": {"Ir1–Ir(s)": [2.85], "C8–Ir(s)": [2.25, 2.48], "C20–Ir(s)": [2.18], "O21–Ir(s)": [2.03], "C22–Ir(s)": [2.19], "O44–Ir(s)": [1.86, 2.03]}, "own_bonds_Å": {"C2–C6": 1.5, "Ir1–O7": 2.01, "C6–O7": 1.27, "C6–C8": 1.47, "C8–H9": 1.14, "C8–C10": 1.46, "C10–C11": 1.5, "Ir1–O15": 2.0, "C10–O15": 1.28, "C16–C20": 1.51, "C20–O21": 1.33, "C20–C22": 1.48, "C22–C24": 1.46, "C24–C25": 1.51, "Ir1–O29": 2.04, "C24–O29": 1.27, "C30–C34": 1.51, "Ir1–O35": 2.05, "C34–O35": 1.28, "C34–C36": 1.4, "C36–C38": 1.4, "C38–C39": 1.51, "Ir1–O43": 2.09, "C38–O43": 1.28}, "bader_charge_e": -0.79, "bader_charges_e": {"Ir1": 1.31, "C2": 0.01, "C6": 0.78, "O7": -1.04, "C8": -0.19, "C10": 0.75, "C11": 0.01, "O15": -1.05, "C16": 0.05, "C20": 0.61, "O21": -0.97, "C22": -0.12, "C24": 0.81, "C25": 0.01, "O29": -1.06, "C30": 0.02, "C34": 0.74, "O35": -1.05, "C36": -0.05, "C38": 0.74, "C39": 0.02, "O43": -1.05, "O44": -0.78}, "work_function_eV": {"clean": 5.53, "with_it": 4.05}, "d_band_centre_of_the_bonded_atoms_when_clean_eV": -1.91, "largest_move_of_a_slab_atom_Å": 0.26}}, "notes": ["Ir(acac)3* is taken as it lands from the gas, with no full bond from its Ir to the slab. A form with one may be much lower, and may be the one in which it lands on another face.", "Whatever has over nine atoms other than H is in a wider cell than the rest. Each energy is taken against its own cell's clean slab.", "Past the top further bonds part, to give Ir(acac)2* + CH3C(CH)O* + CH3C(O)O*, so the path doesn't end at the equation's products, and any backward rate follows only from detailed balance."], "run_times": ["a search for a fragment's poses with the learned potential PET-MAD (163 atoms): 3,095 s on 16 vCPUs (AMD EPYC).", "a search for a step's saddles with the learned potential PET-MAD (164 atoms): 7,463 s on 16 vCPUs (AMD EPYC).", "rev-vdW-DF2 search for a saddle and its ends in our DFT code, with the learned potential PET-MAD choosing the steps (164 atoms): 38,537 s on 16 vCPUs (Intel Xeon).", "rev-vdW-DF2 relaxation of a slab in our DFT code (120 atoms): 117 s on 16 vCPUs (AMD EPYC).", "rev-vdW-DF2 single point on a slab in our DFT code, with a search for lower electronic states, 3 runs (120 to 164 atoms): 68 to 668 s each on 16 vCPUs (AMD EPYC, Intel Xeon).", "r²SCAN+rVV10 single point on a slab in our DFT code, with a search for lower electronic states, 2 runs (120 to 164 atoms): 256 to 449 s each on 16 vCPUs (AMD EPYC).", "optB88-vdW single point on a slab in our DFT code, with a search for lower electronic states, 2 runs (120 to 164 atoms): 85 to 564 s each on 16 vCPUs (AMD EPYC, Intel Xeon).", "RPBE single point on a slab in our DFT code, with a search for lower electronic states, 2 runs (120 to 164 atoms): 68 to 192 s each on 16 vCPUs (AMD EPYC, Intel Xeon).", "searches for saddles and their ends with a learned potential, and not DFT (164 atoms): 33 s on one shared H100.", "rev-vdW-DF2 force constants of an adsorbate by finite differences in our DFT code, 8 runs (164 atoms): 1,683 to 4,294 s each on 16 vCPUs (AMD EPYC, Intel Xeon)."]}